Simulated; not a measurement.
{"material": "amorphous SiO₂/largely crystalline HfO₂ with an oxide layer of 75% Sr and 25% Tc", "family": "dipole layers between amorphous silica and largely crystalline hafnia", "design": {"dopant": "Tc", "codopant": "Sr", "share": 75}, "added_cations_1e14_per_cm2": {"Sr": 5.44, "Tc": 1.81}, "method": "Learned potentials made this structure. NEP89 quenched the two films, and PET-MAD relaxed them, and then, with every mass set to 25 u, melted the middle of the stack at 5000 K, held it at 3200 K for 4.5 ps, cooled it to 1400 K in 9 ps and then to 100 K, and relaxed it. r²SCAN at 500 eV (PAW, Γ point, dipole correction) then relaxed it for up to 12 steps, towards 0.12 eV/Å. Atoms tagged 0 stayed where the potentials put them, and those tagged 2 moved as one body. The undoped stacks' and crystalline oxides' values were calculated beforehand in the DFT code, with the same PAW files. A threshold shift is the vacuum step of a blank, which is the same stack with a layer of HfO₂, less this stack's. In trials with Tc alone, no chain of bonds joined the silica to the hafnia in 8 of 11 cells. The shift of such a cell is that of two separate faces with the oxide between them, and not of a bonded gate stack.", "check_against_measurements": "This method missed its check: for six elements, differences between mean shifts were 0.32 V off, where 0.25 was allowed and predicting no change gives 0.44. That supports a large change's direction, and not its size. The other quantities are unchecked. Measured with Sr alone, in other stacks: the most negative of five caps of unknown dose (Kirsch et al., Applied Physics Letters, 2008), whose shifts were 0.25 to 0.6 V in size (Sivasubramani et al., VLSI Symposium 2007). No measured shift was compared for Tc.", "limits": "There is no silicon channel, gate metal or fixed charge, and the layer was put at the interface by hand. The potentials have no explicit long-range electrostatics. PET-MAD's energies favour large dipoles more than r²SCAN's do, so it probably exaggerates differences between layers. The slab's free faces can set its gap. The melt's height is fixed by an assumed volume for each oxide, which the added thickness mostly repeats.", "note": "This is one small glass. Its step scatters from glass to glass by 0.6 to 1.2 V, depending on the layer, so only the mean of many is a prediction. A state's shares are as the DFT code divides it among the atoms, and another division would give other shares.", "zero_of_the_shifts": "The blank only adds HfO₂ to HfO₂, which should shift nothing, yet its vacuum step lies 0.26 ± 0.05 V from that of the stack with no layer, for an unknown cause. So the zero of these shifts is unsure by about that much, and those from the blank were mostly more negative than the measured ones.", "threshold_shift_of_all_cells_V": {"mean": -0.883, "standard_error": 0.09, "cells": 110, "mean_from_the_stack_with_no_layer": -0.602}, "r2SCAN": {"vacuum_step_hafnia_less_silica_eV": -0.866, "slab_gap_eV": 0.946, "highest_filled_state_shares": {"O": 0.94, "Si": 0.05, "Hf": 0.0, "Sr": 0.01, "Tc": 0.0}, "lowest_empty_state_shares": {"O": 0.47, "Si": 0.0, "Hf": 0.03, "Sr": 0.01, "Tc": 0.5}, "threshold_shift_V": -0.975, "largest_force_left_eV_per_angstrom": 0.403, "dopants": {"Sr": {"effective_coordination_number": 4.9, "oxygen_bond_angstrom": 2.513, "share_of_its_oxygens_on_Si": 0.34, "share_of_its_oxygens_on_Hf": 0.72}, "Tc": {"effective_coordination_number": 4.2, "oxygen_bond_angstrom": 1.744, "share_of_its_oxygens_on_Si": 0.11, "share_of_its_oxygens_on_Hf": 0.44}}, "Si_O_Si_bridges": 42, "oxygens_on_one_Si": 12, "O_O_bonds": 0}, "structure_from_the_learned_potentials": {"cell_angstrom": [10.5, 10.5, 30.0], "elements": "O Si O Si O O Si Si O Si O Si O O O O Si O O O O Si Si O O O Si O O O O O Si O O O O Si O O O O Si O O Si Si Si O O O Si O O Si O O O O O O Si Si O O O O O Si Si Si Si O Hf O O Hf O O O Hf Hf O O O Hf O Hf O Hf O O Hf O O O O Hf O O O O O Hf Hf O O Hf Hf O O Hf Hf O Hf O O Hf O O O O O O O O Hf O Hf O Hf O O O O O O Hf O O O Hf Hf Hf O O O O O Sr O O Tc Sr Sr Sr O O O Tc Sr Sr O O O", "tags": "001110000111110001010111100110010101011101101011111100110110000000000011112222222112121111212222121111112121222222222121111222211122121211112111111111111111111111111", "positions_angstrom": [[10.264, 2.8, 5.46], [2.263, 7.018, 7.004], [6.13, 9.669, 11.185], [7.88, 2.645, 16.159], [3.89, 9.075, 10.02], [3.798, 2.827, 8.249], [10.419, 5.594, 7.5], [8.931, 3.667, 5.969], [3.517, 6.931, 6.001], [6.188, 8.752, 12.524], [4.305, 3.977, 10.45], [3.87, 2.527, 9.836], [8.064, 4.602, 12.324], [4.083, 0.597, 13.453], [2.628, 7.058, 8.585], [5.298, 7.05, 7.825], [6.586, 6.3, 8.417], [7.872, 3.168, 14.518], [7.691, 7.498, 8.482], [8.584, 6.207, 10.536], [1.378, 5.684, 6.821], [8.911, 1.229, 10.777], [3.9, 9.661, 14.128], [9.251, 2.596, 9.999], [7.677, 0.61, 9.944], [4.754, 1.205, 6.308], [3.985, 2.627, 6.645], [2.101, 7.984, 16.349], [10.31, 0.309, 10.779], [5.816, 10.239, 8.278], [1.142, 0.468, 6.09], [4.549, 9.568, 15.605], [9.658, 3.0, 8.53], [2.258, 9.32, 14.094], [2.437, 2.69, 6.096], [5.719, 5.296, 12.174], [10.167, 6.987, 8.276], [7.265, 5.881, 11.586], [2.533, 2.056, 10.489], [10.205, 8.81, 15.363], [7.506, 3.908, 5.182], [1.466, 8.49, 10.59], [6.086, 0.153, 9.863], [3.308, 9.922, 7.4], [8.455, 1.834, 12.251], [5.055, 7.336, 6.238], [0.334, 9.484, 9.894], [9.005, 7.278, 9.395], [6.165, 5.822, 9.954], [8.153, 3.902, 17.173], [9.432, 8.707, 9.949], [4.746, 5.424, 10.887], [1.452, 8.335, 6.496], [1.031, 9.946, 8.496], [2.961, 7.829, 9.979], [5.091, 1.422, 10.182], [5.306, 8.948, 6.014], [4.637, 8.562, 13.106], [7.02, 7.398, 12.15], [5.923, 6.235, 5.372], [10.247, 4.506, 8.682], [1.723, 9.815, 7.075], [6.281, 4.722, 5.944], [6.855, 5.044, 7.433], [4.933, 3.802, 6.016], [8.547, 2.899, 7.351], [9.44, 5.187, 6.278], [0.447, 2.175, 7.945], [0.943, 2.064, 6.375], [4.836, 10.209, 6.973], [1.301, 9.047, 15.406], [8.573, 3.26, 13.052], [2.347, 9.048, 20.031], [7.585, 4.126, 19.252], [0.704, 6.394, 24.754], [0.699, 8.836, 24.816], [9.454, 2.448, 24.393], [2.45, 6.443, 22.796], [4.2, 6.393, 24.753], [2.451, 1.195, 22.812], [2.45, 7.689, 24.385], [4.683, 1.955, 17.784], [7.471, 5.125, 21.12], [9.45, 9.168, 23.003], [5.688, 0.402, 18.928], [5.953, 2.448, 24.393], [4.376, 10.386, 21.195], [6.149, 1.458, 20.666], [3.431, 3.552, 18.309], [2.925, 3.903, 20.176], [5.948, 6.447, 22.795], [7.954, 9.235, 17.004], [0.703, 5.03, 23.278], [2.451, 3.913, 22.996], [7.702, 8.836, 24.818], [0.701, 3.592, 24.812], [7.547, 10.499, 21.175], [9.451, 7.691, 24.386], [6.45, 7.073, 15.946], [6.085, 5.498, 18.853], [0.576, 0.148, 21.196], [4.363, 7.679, 20.994], [3.999, 2.269, 20.678], [5.907, 6.3, 20.664], [4.201, 10.282, 23.294], [8.886, 6.103, 19.041], [9.454, 6.443, 22.799], [9.669, 10.229, 17.044], [7.702, 10.284, 23.296], [5.953, 3.918, 22.998], [7.702, 1.15, 24.771], [2.452, 2.445, 24.394], [0.701, 10.282, 23.294], [9.455, 3.914, 22.994], [7.704, 5.03, 23.275], [0.704, 1.148, 24.77], [4.199, 8.834, 24.814], [9.84, 1.764, 20.56], [4.202, 1.148, 24.769], [9.658, 0.85, 18.845], [4.156, 8.425, 18.142], [7.903, 2.508, 20.622], [2.805, 5.98, 19.273], [5.952, 9.172, 23.006], [7.705, 3.592, 24.808], [5.952, 1.199, 22.812], [5.95, 7.69, 24.385], [1.366, 2.395, 20.135], [6.451, 8.941, 15.704], [0.717, 5.296, 17.958], [4.201, 5.029, 23.277], [2.45, 9.168, 23.003], [2.93, 0.644, 18.533], [9.452, 1.194, 22.813], [1.3, 10.448, 16.383], [7.699, 6.395, 24.749], [6.031, 2.881, 19.059], [2.523, 0.704, 20.608], [1.124, 4.953, 21.005], [4.234, 5.063, 21.216], [4.2, 3.591, 24.81], [2.22, 9.235, 17.997], [2.468, 7.118, 20.783], [5.105, 9.116, 19.718], [6.957, 9.363, 13.828], [6.719, 8.014, 19.936], [0.716, 6.083, 13.567], [2.606, 4.051, 13.377], [6.346, 2.088, 16.349], [4.913, 2.594, 14.272], [3.592, 6.545, 10.861], [0.378, 7.13, 20.243], [1.039, 4.469, 13.881], [8.79, 6.736, 16.636], [2.794, 0.071, 11.514], [9.083, 8.804, 20.232], [0.18, 8.93, 18.221], [9.077, 1.543, 16.224], [0.953, 4.24, 15.568], [0.036, 5.498, 19.481], [4.291, 6.144, 17.309], [1.446, 2.364, 17.264], [9.718, 3.847, 19.737], [3.635, 2.208, 16.142], [10.236, 3.422, 13.192]]}, "structure_after_r2SCAN": {"cell_angstrom": [10.5, 10.5, 30.0], "elements": "O Si O Si O O Si Si O Si O Si O O O O Si O O O O Si Si O O O Si O O O O O Si O O O O Si O O O O Si O O Si Si Si O O O Si O O Si O O O O O O Si Si O O O O O Si Si Si Si O Hf O O Hf O O O Hf Hf O O O Hf O Hf O Hf O O Hf O O O O Hf O O O O O Hf Hf O O Hf Hf O O Hf Hf O Hf O O Hf O O O O O O O O Hf O Hf O Hf O O O O O O Hf O O O Hf Hf Hf O O O O O Sr O O Tc Sr Sr Sr O O O Tc Sr Sr O O O", "tags": "001110000111110001010111100110010101011101101011111100110110000000000011112222222112121111212222121111112121222222222121111222211122121211112111111111111111111111111", "positions_angstrom": [[10.264, 2.8, 5.46], [2.263, 7.018, 7.004], [6.305, 9.578, 11.095], [8.746, 2.574, 15.811], [3.875, 9.076, 10.061], [3.798, 2.827, 8.249], [10.419, 5.594, 7.5], [8.931, 3.667, 5.969], [3.517, 6.931, 6.001], [6.478, 8.755, 12.507], [4.588, 3.991, 10.403], [3.982, 2.582, 9.843], [8.085, 4.545, 12.171], [4.359, 0.441, 12.981], [2.628, 7.058, 8.585], [5.298, 7.05, 7.825], [6.586, 6.3, 8.417], [8.644, 3.322, 14.313], [7.691, 7.498, 8.482], [8.668, 6.169, 10.478], [1.378, 5.684, 6.821], [8.967, 1.186, 10.716], [4.202, 9.578, 13.793], [9.294, 2.59, 10.002], [7.722, 0.633, 9.875], [4.754, 1.205, 6.308], [3.985, 2.627, 6.645], [2.706, 7.893, 15.882], [10.363, 0.283, 10.744], [5.816, 10.239, 8.278], [1.142, 0.468, 6.09], [4.684, 9.751, 15.34], [9.658, 3.0, 8.53], [2.585, 9.144, 13.591], [2.437, 2.69, 6.096], [5.82, 5.45, 12.195], [10.167, 6.987, 8.276], [7.365, 5.925, 11.555], [2.637, 2.255, 10.565], [10.71, 8.631, 15.062], [7.506, 3.908, 5.182], [1.452, 8.433, 10.558], [6.133, 0.13, 9.847], [3.308, 9.922, 7.4], [8.568, 1.822, 12.196], [5.055, 7.336, 6.238], [0.34, 9.43, 9.87], [9.011, 7.281, 9.372], [6.228, 5.914, 9.978], [9.072, 3.793, 16.832], [9.415, 8.714, 9.93], [4.839, 5.464, 10.915], [1.452, 8.335, 6.496], [1.031, 9.946, 8.496], [2.973, 7.808, 9.992], [5.152, 1.413, 10.172], [5.306, 8.948, 6.014], [4.983, 8.341, 13.048], [7.386, 7.424, 12.213], [5.923, 6.235, 5.372], [10.247, 4.506, 8.682], [1.723, 9.815, 7.075], [6.281, 4.722, 5.944], [6.855, 5.044, 7.433], [4.933, 3.802, 6.016], [8.547, 2.899, 7.351], [9.44, 5.187, 6.278], [0.447, 2.175, 7.945], [0.943, 2.064, 6.375], [4.836, 10.209, 6.973], [1.781, 8.894, 14.983], [8.937, 3.329, 12.74], [3.537, 9.076, 19.298], [8.483, 4.122, 18.783], [1.694, 6.445, 24.2], [1.689, 8.886, 24.261], [10.444, 2.498, 23.838], [3.44, 6.494, 22.241], [5.19, 6.443, 24.198], [3.441, 1.246, 22.257], [3.44, 7.74, 23.83], [5.534, 2.012, 17.335], [8.484, 5.252, 20.562], [10.44, 9.219, 22.448], [6.558, 0.398, 18.398], [6.943, 2.498, 23.839], [5.33, 10.463, 20.653], [7.103, 1.457, 20.136], [4.32, 3.645, 17.759], [3.831, 3.964, 19.636], [6.938, 6.498, 22.24], [8.569, 9.251, 16.634], [1.693, 5.081, 22.723], [3.441, 3.964, 22.441], [8.692, 8.886, 24.263], [1.692, 3.643, 24.257], [8.57, 10.558, 20.617], [10.441, 7.742, 23.831], [6.901, 7.207, 15.539], [7.054, 5.509, 18.305], [1.553, 0.116, 20.624], [5.318, 7.708, 20.548], [4.893, 2.295, 20.021], [6.847, 6.33, 20.121], [5.191, 10.333, 22.739], [9.828, 6.14, 18.365], [10.444, 6.494, 22.244], [10.344, 10.224, 16.672], [8.692, 10.334, 22.741], [6.943, 3.969, 22.444], [8.693, 1.201, 24.216], [3.442, 2.496, 23.839], [1.691, 10.333, 22.74], [10.445, 3.964, 22.439], [8.695, 5.08, 22.72], [1.695, 1.199, 24.216], [5.189, 8.885, 24.259], [10.73, 1.758, 20.095], [5.193, 1.199, 24.214], [10.367, 0.892, 18.395], [5.338, 8.505, 17.401], [8.82, 2.578, 20.191], [3.909, 6.086, 18.749], [6.942, 9.223, 22.451], [8.695, 3.643, 24.254], [6.942, 1.25, 22.257], [6.941, 7.741, 23.83], [2.258, 2.43, 19.628], [6.699, 9.045, 15.795], [1.796, 5.128, 17.594], [5.191, 5.08, 22.722], [3.44, 9.219, 22.448], [3.783, 0.763, 17.893], [10.442, 1.245, 22.258], [1.915, 10.396, 15.781], [8.69, 6.446, 24.194], [6.948, 2.894, 18.589], [3.451, 0.748, 20.02], [2.092, 5.099, 20.463], [5.215, 5.049, 20.657], [5.191, 3.642, 24.255], [3.183, 9.338, 17.279], [3.441, 7.169, 20.227], [5.965, 9.122, 19.215], [7.07, 9.595, 13.783], [7.618, 8.068, 19.426], [1.213, 6.159, 13.0], [2.936, 4.021, 12.788], [7.258, 1.915, 15.994], [5.971, 1.991, 13.771], [3.613, 6.501, 10.838], [1.386, 7.172, 19.503], [1.406, 4.517, 13.271], [9.168, 6.787, 16.005], [2.656, 0.156, 11.4], [10.016, 8.789, 19.801], [1.154, 9.168, 17.815], [9.976, 1.513, 15.728], [1.259, 4.228, 14.947], [0.882, 5.526, 18.951], [5.162, 5.929, 16.738], [2.345, 2.389, 16.557], [10.684, 3.9, 19.337], [4.602, 2.322, 15.614], [10.566, 3.569, 12.475]]}, "run_times": ["melt and quench of 2 cells with the learned potential PET-MAD, 64 runs (165 atoms): 2,570 to 5,866 s each on 4 vCPUs (AMD EPYC, Intel Xeon).", "r²SCAN relaxation, 127 runs (165 atoms): 171 to 1,228 s each on 16 vCPUs (AMD EPYC, Intel Xeon).", "HSE06 single point, 4 runs (165 atoms): 699 to 2,235 s each on 16 vCPUs (AMD EPYC, Intel Xeon)."]}